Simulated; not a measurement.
{"material": "amorphous SiO₂/largely crystalline HfO₂ with an oxide layer of 50% Ho and 50% Lu", "family": "dipole layers between amorphous silica and largely crystalline hafnia", "design": {"dopant": "Lu", "codopant": "Ho", "share": 50}, "added_cations_1e14_per_cm2": {"Ho": 3.63, "Lu": 3.63}, "method": "Learned potentials made this structure. NEP89 quenched the two films, and PET-MAD relaxed them, and then, with every mass set to 25 u, melted the middle of the stack at 5000 K, held it at 3200 K for 4.5 ps, cooled it to 1400 K in 9 ps and then to 100 K, and relaxed it. r²SCAN in our DFT code at 500 eV (PAW, Γ point, dipole correction) then relaxed it for up to 12 steps, towards 0.12 eV/Å. Atoms tagged 0 stayed where the potentials put them, and those tagged 2 moved as one body. The undoped stacks' and crystalline oxides' values were calculated beforehand in our DFT code, with the same PAW files. A threshold shift is the vacuum step of a blank, which is the same stack with a layer of HfO₂, less this stack's. The learned potential is poor for open 4f shells, so it melted Y in place of Ho, and only the DFT relaxation tells the two apart. There Ho is trivalent, with its 4f electrons held in the core, so their levels are left out of the gap.", "check_against_measurements": "This method missed its check: for six elements, differences between mean shifts were 0.32 V off, where 0.25 was allowed and predicting no change gives 0.44. That supports a large change's direction, and not its size. The other quantities are unchecked. No measured shift was compared for Ho. No measured shift was compared for Lu.", "limits": "There is no silicon channel, gate metal or fixed charge, and the layer was put at the interface by hand. The potentials have no explicit long-range electrostatics. PET-MAD's energies favour large dipoles more than r²SCAN's do, so it probably exaggerates differences between layers. The slab's free faces can set its gap. The melt's height is fixed by an assumed volume for each oxide, which the added thickness mostly repeats.", "note": "This is one small glass. Its step scatters from glass to glass by 0.6 to 1.2 V, depending on the layer, so only the mean of many is a prediction. A state's shares are as our DFT code divides it among the atoms, and another division would give other shares.", "caution": "Some of these results are doubtful; see the notes after them.", "zero_of_the_shifts": "The blank only adds HfO₂ to HfO₂, which should shift nothing, yet its vacuum step lies 0.26 ± 0.05 V from that of the stack with no layer, for an unknown cause. So the zero of these shifts is unsure by about that much, and those from the blank were mostly more negative than the measured ones. This layer's mean shift is negative from the blank and positive from the stack with no layer, so the calculation doesn't show which way it moves a threshold.", "threshold_shift_of_all_cells_V": {"mean": -0.219, "standard_error": 0.072, "cells": 128, "mean_from_the_stack_with_no_layer": 0.046}, "r2SCAN": {"vacuum_step_hafnia_less_silica_eV": -0.68, "slab_gap_eV": 4.345, "highest_filled_state_shares": {"O": 0.96, "Si": 0.0, "Hf": 0.04, "Ho": 0.0, "Lu": 0.0}, "lowest_empty_state_shares": {"O": 0.45, "Si": 0.0, "Hf": 0.52, "Ho": 0.01, "Lu": 0.02}, "threshold_shift_V": 0.133, "largest_force_left_eV_per_angstrom": 0.073, "dopants": {"Ho": {"effective_coordination_number": 5.25, "oxygen_bond_angstrom": 2.248, "share_of_its_oxygens_on_Si": 0.35, "share_of_its_oxygens_on_Hf": 0.65}, "Lu": {"effective_coordination_number": 5.38, "oxygen_bond_angstrom": 2.205, "share_of_its_oxygens_on_Si": 0.47, "share_of_its_oxygens_on_Hf": 0.58}}, "Si_O_Si_bridges": 41, "oxygens_on_one_Si": 14, "O_O_bonds": 0}, "structure_from_the_learned_potentials": {"cell_angstrom": [10.5, 10.5, 29.0], "elements": "O O Si Si O O O O O Si O O O Si Si Si O O Si O Si O O Si O Si O Si O O O O O O O Si Si O Si O Si Si Si O O O Si Si O Si O O O O Si O O Si O O O O O O Si O O O O O Si O Hf O O O O Hf Hf Hf O O O O O Hf O Hf O Hf O O O O Hf Hf O O Hf O O O Hf Hf Hf O O O O Hf O O Hf O O Hf Hf O O O O O O O O Hf O Hf O O O O Hf O O O Hf Hf O Hf O O Hf O Ho O O O O O O O Ho Ho Ho Lu Lu O Lu O O O Lu O", "tags": "01011100010100111110101100111011011000000010000101000001101110110101001122121222111121212111222212121112122211222112112212211112111212212221121211111111111111111111", "positions_angstrom": [[4.548, 9.423, 6.241], [9.856, 3.378, 9.358], [1.286, 8.733, 8.85], [0.714, 2.54, 9.727], [6.825, 3.601, 12.543], [3.426, 0.629, 10.208], [8.358, 1.677, 8.411], [8.595, 7.397, 7.704], [8.01, 4.345, 7.516], [4.546, 6.445, 10.259], [7.079, 8.586, 5.751], [8.952, 2.425, 13.944], [4.397, 6.359, 8.628], [4.321, 5.8, 7.131], [3.769, 8.643, 12.306], [7.408, 2.941, 13.93], [0.066, 9.44, 12.69], [10.159, 4.531, 12.024], [9.301, 5.784, 11.615], [0.946, 1.65, 8.393], [9.378, 7.363, 9.163], [2.76, 8.645, 8.162], [5.936, 1.33, 9.653], [6.482, 5.185, 12.243], [8.089, 6.135, 5.525], [7.242, 4.876, 6.172], [2.79, 9.987, 12.276], [4.384, 1.794, 9.695], [2.648, 7.488, 12.696], [6.336, 0.711, 5.269], [5.888, 5.658, 10.786], [3.965, 5.896, 15.617], [6.229, 2.314, 7.308], [2.34, 8.244, 15.14], [2.572, 3.808, 12.63], [0.662, 1.818, 6.782], [0.393, 9.435, 6.175], [3.767, 2.085, 8.243], [6.037, 2.273, 5.711], [2.039, 2.406, 6.206], [8.977, 3.139, 7.98], [6.831, 1.205, 8.309], [2.089, 0.2, 10.995], [0.237, 0.528, 5.876], [6.647, 10.227, 7.688], [4.456, 2.57, 5.57], [3.451, 2.866, 6.826], [9.361, 8.745, 11.82], [1.895, 8.942, 5.733], [2.965, 3.966, 11.064], [9.952, 2.892, 6.697], [6.951, 3.549, 5.199], [3.434, 4.455, 7.108], [9.718, 8.455, 5.582], [8.378, 7.651, 6.117], [4.265, 3.076, 10.679], [1.818, 3.691, 9.976], [3.227, 8.516, 6.588], [10.006, 7.181, 12.192], [9.145, 8.646, 10.18], [1.022, 1.483, 11.001], [3.613, 6.975, 6.261], [7.901, 5.907, 12.422], [4.381, 7.95, 10.894], [6.135, 9.835, 6.191], [8.985, 6.042, 10.027], [0.512, 7.299, 9.026], [3.367, 5.547, 10.982], [0.296, 9.447, 7.788], [5.799, 5.492, 6.565], [3.892, 4.739, 16.822], [1.352, 9.497, 10.229], [1.258, 0.188, 22.271], [5.093, 8.943, 21.792], [10.413, 5.832, 17.606], [10.39, 0.192, 23.744], [4.893, 8.91, 13.398], [9.096, 1.938, 23.371], [1.258, 7.189, 22.27], [9.096, 8.937, 23.374], [7.718, 6.068, 17.124], [8.923, 6.989, 19.898], [10.412, 8.915, 18.393], [7.171, 4.031, 15.206], [5.138, 7.192, 23.75], [3.582, 9.177, 16.399], [7.95, 0.188, 23.8], [1.466, 6.46, 16.428], [2.37, 1.938, 21.987], [8.815, 4.401, 16.979], [8.836, 4.188, 19.013], [6.361, 0.343, 20.175], [10.391, 7.191, 23.744], [7.95, 3.689, 23.798], [3.843, 8.937, 23.375], [6.507, 7.189, 22.276], [10.131, 3.784, 15.732], [10.343, 5.444, 21.787], [0.896, 7.936, 13.766], [7.618, 1.939, 21.988], [7.931, 2.416, 17.221], [3.953, 3.254, 16.121], [0.491, 1.884, 19.529], [1.258, 3.689, 22.27], [9.18, 9.021, 19.874], [7.95, 7.188, 23.801], [5.139, 0.19, 23.749], [7.619, 5.44, 21.987], [0.254, 1.819, 17.566], [4.268, 1.377, 19.822], [7.621, 8.938, 21.988], [5.139, 3.69, 23.75], [3.842, 5.438, 23.376], [7.645, 9.094, 18.611], [1.0, 1.623, 14.988], [3.843, 1.937, 23.377], [5.715, 8.988, 19.328], [2.657, 2.05, 18.941], [10.344, 8.943, 21.788], [5.092, 5.443, 21.793], [6.15, 7.278, 20.162], [10.39, 3.69, 23.742], [2.698, 3.689, 23.798], [7.973, 9.18, 12.428], [3.823, 9.953, 19.584], [7.464, 1.979, 19.226], [6.542, 3.502, 20.151], [6.508, 0.188, 22.277], [5.119, 8.539, 17.51], [5.532, 1.734, 18.341], [2.523, 7.665, 17.668], [2.698, 0.188, 23.799], [1.871, 8.953, 19.076], [10.343, 1.943, 21.785], [2.372, 8.939, 21.984], [1.18, 0.102, 20.187], [9.094, 5.438, 23.372], [6.507, 3.689, 22.276], [5.092, 1.944, 21.792], [10.418, 5.626, 19.648], [7.038, 8.0, 15.285], [2.697, 7.188, 23.797], [9.693, 1.548, 15.803], [2.37, 5.439, 21.986], [0.528, 3.585, 13.724], [0.85, 3.786, 20.134], [6.539, 1.604, 14.312], [1.223, 7.202, 20.11], [10.361, 7.582, 15.45], [9.098, 0.868, 19.64], [4.256, 0.517, 15.951], [1.389, 5.725, 14.427], [8.691, 8.334, 16.666], [6.83, 9.762, 14.055], [6.848, 5.503, 19.249], [5.717, 2.094, 16.236], [6.195, 6.113, 15.548], [5.28, 5.006, 17.619], [2.368, 1.72, 16.707], [2.387, 4.863, 17.361], [5.495, 5.685, 13.42], [8.691, 10.34, 15.667], [3.338, 5.664, 13.521], [2.215, 10.183, 17.417]]}, "structure_after_r2SCAN": {"cell_angstrom": [10.5, 10.5, 29.0], "elements": "O O Si Si O O O O O Si O O O Si Si Si O O Si O Si O O Si O Si O Si O O O O O O O Si Si O Si O Si Si Si O O O Si Si O Si O O O O Si O O Si O O O O O O Si O O O O O Si O Hf O O O O Hf Hf Hf O O O O O Hf O Hf O Hf O O O O Hf Hf O O Hf O O O Hf Hf Hf O O O O Hf O O Hf O O Hf Hf O O O O O O O O Hf O Hf O O O O Hf O O O Hf Hf O Hf O O Hf O Ho O O O O O O O Ho Ho Ho Lu Lu O Lu O O O Lu O", "tags": "01011100010100111110101100111011011000000010000101000001101110110101001122121222111121212111222212121112122211222112112212211112111212212221121211111111111111111111", "positions_angstrom": [[4.548, 9.423, 6.241], [9.834, 3.399, 9.348], [1.286, 8.733, 8.85], [0.686, 2.565, 9.701], [6.557, 3.636, 12.39], [3.402, 0.666, 10.246], [8.358, 1.677, 8.411], [8.595, 7.397, 7.704], [8.01, 4.345, 7.516], [4.447, 6.505, 10.244], [7.079, 8.586, 5.751], [8.655, 2.475, 13.774], [4.397, 6.359, 8.628], [4.321, 5.8, 7.131], [3.554, 8.659, 12.28], [7.111, 2.973, 13.778], [-0.187, 9.529, 12.59], [10.004, 4.574, 11.929], [9.118, 5.819, 11.576], [0.946, 1.65, 8.393], [9.365, 7.384, 9.146], [2.76, 8.645, 8.162], [5.922, 1.345, 9.651], [6.297, 5.24, 12.189], [8.089, 6.135, 5.525], [7.242, 4.876, 6.172], [2.638, 10.048, 12.296], [4.369, 1.815, 9.705], [2.381, 7.536, 12.563], [6.336, 0.711, 5.269], [5.811, 5.762, 10.726], [3.641, 5.991, 15.497], [6.229, 2.314, 7.308], [2.056, 8.274, 14.995], [2.39, 3.824, 12.552], [0.662, 1.818, 6.782], [0.393, 9.435, 6.175], [3.767, 2.085, 8.243], [6.037, 2.273, 5.711], [2.039, 2.406, 6.206], [8.977, 3.139, 7.98], [6.831, 1.205, 8.309], [2.025, 0.26, 10.98], [0.237, 0.528, 5.876], [6.647, 10.227, 7.688], [4.456, 2.57, 5.57], [3.451, 2.866, 6.826], [9.137, 8.816, 11.717], [1.895, 8.942, 5.733], [2.893, 3.981, 11.022], [9.952, 2.892, 6.697], [6.951, 3.549, 5.199], [3.434, 4.455, 7.108], [9.718, 8.455, 5.582], [8.378, 7.651, 6.117], [4.217, 3.112, 10.667], [1.799, 3.714, 9.883], [3.227, 8.516, 6.588], [9.766, 7.25, 12.119], [9.083, 8.712, 10.075], [0.963, 1.533, 10.984], [3.613, 6.975, 6.261], [7.741, 5.895, 12.428], [4.213, 8.002, 10.867], [6.135, 9.835, 6.191], [8.864, 6.092, 9.988], [0.512, 7.299, 9.026], [3.287, 5.568, 10.954], [0.296, 9.447, 7.788], [5.799, 5.492, 6.565], [3.541, 4.802, 16.66], [1.33, 9.545, 10.198], [0.735, 0.282, 22.061], [4.57, 9.036, 21.582], [10.028, 5.877, 17.419], [9.866, 0.286, 23.534], [4.649, 8.877, 13.411], [8.572, 2.031, 23.161], [0.734, 7.282, 22.06], [8.572, 9.03, 23.164], [7.364, 6.137, 16.975], [8.446, 7.053, 19.645], [9.977, 8.993, 18.18], [6.852, 4.083, 15.03], [4.615, 7.285, 23.54], [3.216, 9.263, 16.244], [7.427, 0.281, 23.589], [1.115, 6.515, 16.298], [1.847, 2.032, 21.777], [8.415, 4.436, 16.776], [8.394, 4.203, 18.815], [5.886, 0.438, 19.962], [9.867, 7.285, 23.534], [7.426, 3.782, 23.588], [3.319, 9.03, 23.165], [5.983, 7.282, 22.066], [9.782, 3.848, 15.567], [9.82, 5.538, 21.577], [0.616, 7.993, 13.647], [7.095, 2.032, 21.778], [7.539, 2.444, 17.003], [3.534, 3.35, 15.886], [0.038, 1.974, 19.331], [0.734, 3.782, 22.06], [8.744, 9.116, 19.657], [7.426, 7.281, 23.591], [4.615, 0.284, 23.538], [7.096, 5.533, 21.777], [-0.165, 1.883, 17.375], [3.846, 1.47, 19.6], [7.097, 9.031, 21.778], [4.615, 3.784, 23.54], [3.319, 5.531, 23.166], [7.217, 9.189, 18.402], [0.634, 1.675, 14.815], [3.32, 2.031, 23.167], [5.295, 9.062, 19.104], [2.213, 2.111, 18.745], [9.82, 9.036, 21.577], [4.569, 5.537, 21.583], [5.68, 7.353, 19.945], [9.866, 3.783, 23.532], [2.174, 3.783, 23.588], [7.704, 9.205, 12.247], [3.398, 10.042, 19.314], [7.028, 2.089, 19.021], [6.075, 3.603, 19.948], [5.984, 0.281, 22.066], [4.763, 8.565, 17.28], [5.112, 1.845, 18.122], [2.147, 7.748, 17.528], [2.175, 0.282, 23.589], [1.438, 9.048, 18.878], [9.82, 2.037, 21.575], [1.848, 9.032, 21.774], [0.696, 0.179, 19.976], [8.571, 5.532, 23.162], [5.983, 3.782, 22.066], [4.568, 2.037, 21.582], [9.964, 5.705, 19.451], [6.788, 8.041, 15.097], [2.174, 7.282, 23.587], [9.319, 1.579, 15.62], [1.847, 5.532, 21.776], [0.283, 3.629, 13.647], [0.401, 3.876, 19.934], [6.241, 1.635, 14.154], [0.725, 7.298, 19.908], [10.056, 7.659, 15.311], [8.64, 0.943, 19.426], [3.863, 0.618, 15.818], [1.092, 5.758, 14.302], [8.368, 8.364, 16.513], [6.603, 9.795, 13.91], [6.469, 5.593, 19.071], [5.319, 2.204, 16.032], [5.856, 6.217, 15.417], [4.954, 4.985, 17.434], [1.978, 1.778, 16.534], [2.053, 4.941, 17.235], [5.244, 5.737, 13.308], [8.353, 10.347, 15.473], [3.06, 5.71, 13.415], [1.766, 10.242, 17.198]]}, "notes_on_the_results": {"known_limit": "Where our DFT code holds a lanthanide's 4f shell in the core, it uses pslibrary's PAW files with an added f projector. That projector was set by agreement with VASP, so a repeat in VASP isn't wholly independent. "}, "run_times": ["melt and quench of 2 cells with the learned potential PET-MAD, 64 runs (164 atoms): 3,390 to 8,119 s each on 4 vCPUs (AMD EPYC).", "r²SCAN relaxation in our DFT code, 128 runs (164 atoms): 139 to 1,400 s each on 16 vCPUs (AMD EPYC, Intel Xeon).", "HSE06 single point in our DFT code, 4 runs (164 atoms): 642 to 1,086 s each on 16 vCPUs (AMD EPYC, Intel Xeon)."]}